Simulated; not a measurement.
{"title": "Surface group's replacement, on hydroxylated α-Al₂O₃(0001), with 15.3 bridging OH per nm²: MeOH replaces a surface OH with OMe, releasing H₂O", "sort": "surface group's replacement", "process": "Steps of this sort occur in a surface's treatment before or during atomic layer deposition. These molecules and this surface are one of many combinations that were calculated for comparison, and need not be a working process.", "equation": "OH* + MeOH → OMe* + H₂O", "notation": "A star marks what is bound to the surface.", "surface": "hydroxylated α-Al₂O₃(0001), with 15.3 bridging OH per nm²", "molecules": ["MeOH, methanol", "H₂O, water"], "series": [{"series": "on several surfaces: MeOH replaces a surface OH with OMe, releasing H₂O", "what_changes": "the surface", "here": "hydroxylated α-Al₂O₃(0001), with 15.3 bridging OH per nm²"}, {"series": "on hydroxylated α-Al₂O₃(0001), with 15.3 bridging OH per nm²: HY replaces a surface OH with Y, releasing H₂O", "what_changes": "the molecule HY", "here": "MeOH"}], "method": {"slab": "The slab was cut from the bulk crystal, with 4 Al–O₃–Al layers, of which the lowest is held. Each outer Al was replaced by three H. Its back is bare and relaxed. The cell has r²SCAN+rVV10's own lattice constants. For this record DFT relaxed all but the 35 held atoms of the slab's 154 (Al₄₉H₂₁O₈₄), in a periodic cell of 12.58 by 12.58 Å at 120° (1.37 nm²) that is 25 Å high. Any DFT that went into making the slab beforehand, as for its lattice constants, was done in our DFT code, another plane-wave PAW code.", "dft": "Plane-wave PAW DFT in VASP 6.6.1, with a cutoff of 500 eV, the Γ point alone, Gaussian smearing of 0.01 eV and a dipole correction. Each gas is one molecule in a box, at the same cutoff. The PAW datasets are VASP's Al, C_GW_new, H_GW and O_GW_new, whose projectors are applied in real space on slabs. Structures were converged on r²SCAN+rVV10's own forces, to 0.03 eV/Å unless a doubt says otherwise, by our optimiser, in which a learned potential only chooses the next point. Each energy is then a single point from a fresh start, with its total moment held at a whole number. Where a closed shell on a slab had orbitals that polarise easily, or a narrow gap, a start with opposed moments was tried too, and a triplet if that won, if the gap was narrow or, in r²SCAN+rVV10, if one atom had filled and empty levels close together. A molecule with a small gap was tried at other total moments. Other methods began from r²SCAN+rVV10's moments, and on a slab kept an open shell's total. The lowest state is given, and that search can miss a lower one. The values in HSE06-D3(BJ), rev-vdW-DF2 and RPBE are such single points on r²SCAN+rVV10's structures, and not those methods' own minima or saddles. RPBE has no dispersion term, so can put a state that dispersion binds, as it does a large adsorbed molecule, far too high. Short launches in RPBE start each run, seed its spins, and print the charges of r²SCAN+rVV10's orbitals, which they then hold still. Their energies and forces, of which VASP can warn, aren't used.", "search": "Paths were searched with the potential PET-MAD (PET-MAD-S 1.6, learned from r²SCAN without spin), with D3(BJ) added. From 8 choices of reacting atoms it relaxed 219 poses with the bonds half made, tried to climb from 33 of them to saddles, and drove the bonds from 20 other starts, and found 26 paths, repeats included. The choices were of these sorts: in place of an OH bonded to two Al, with the molecule's hydrogen going straight to the OH; in place of an OH bonded to two Al, with the molecule's proton passed on by an OH bonded to two Al. A second learned potential made 162 further searches for saddles and relaxed 200 poses of the adsorbed gas. The path that is given began as the second potential's proposal. 9 of the lowest paths were then tried in DFT. The record gives one that runs downhill from the gas if there is one, and otherwise the lowest, preferring those without side reactions. Each saddle has a negative curvature in DFT, and was followed down on both sides. A lower path, or another reaction altogether, may exist. Any barrier between the gas and the path's start wasn't searched for in DFT.", "zero_point_terms": "They are harmonic, from the vibrations of 16 atoms at and around the reacting bonds, with all the others held. Each is for r²SCAN+rVV10's own states, and needn't suit a method whose value is between others. None is given for a value whose free molecule isn't wholly among those atoms. DFT's are from central differences of 0.03 Å, which soften the turning of an X–H, so that a free H₂'s or HF's reads up to about 200i cm⁻¹. "}, "known_errors": ["This sort of step hasn't been checked against measurements. Where 17 of our saddles' energies from the gas were set against experiments, mostly for small molecules on silicon and metals, r²SCAN+rVV10 was off by 0.38 eV on average (70% of their mean size), and too low in 16. On the same structures the error was 0.30 eV (55%) in rev-vdW-DF2, 0.28 eV (51%) in RPBE. These checks, and any counts of repeated searches, are from calculations in our DFT code, another code. On our DFT code's structures for 81 cases, VASP's barriers and energies differed from that code's by a mean 0.016 eV in r²SCAN+rVV10 (1.4% of their mean size), by 0.009 eV or less in HSE06-D3(BJ) and RPBE (under 1%), and by 0.031 eV in rev-vdW-DF2 (3%). In the 38 quickest of 64 cases that were repeated whole, r²SCAN+rVV10's values differed by a median 0.013 eV (1%). But three of those searches ended with another path or site, and had values up to fourfold, or 1.5 eV, apart.", "In 97 random steps of this kind, searched with one potential, a second search with twice the tries found a path more than 0.1 eV lower, or one with no barrier, in 16, where barriers averaged 0.9 eV. Three slower ones hadn't ended, and neither search can find a mechanism that wasn't among its routes.", "In our DFT code, a finer k-mesh moved barriers and reaction energies by under 0.01 eV on average (under 1%), and by 0.17 eV at most.", "Energies are electronic ones, extrapolated to no smearing, with no zero-point, thermal or entropy terms and no spin–orbit coupling. They hold for this slab and coverage, and the slab's size wasn't varied for this case."], "doubts": ["Some of these results are doubtful; see the notes after them."], "reacting_bonds": {"site_and_mechanism": "in place of an OH bonded to two Al, with the molecule's hydrogen going straight to the OH", "bonds_to_form": ["H160–O128", "Al109–O156"], "bonds_to_break": ["O156–H160"], "bonds_free_to_break_or_stay": ["Al100–O128", "Al109–O128"]}, "outcome": "One saddle was found on the path.", "values": [{"quantity": "barrier", "definition": "The energy of the saddle less that of the adsorbed complex. The path itself starts 0.11 eV above the latter, and no barrier between those two was calculated.", "eV": {"r²SCAN+rVV10": 2.66, "HSE06-D3(BJ)": 2.74, "rev-vdW-DF2": 2.58, "RPBE": 2.83}, "agreement": "The slab's 3 methods with dispersion span 0.16 eV, or 6% of r²SCAN+rVV10's value.", "zero_point_term_to_add_eV": {"r²SCAN+rVV10": -0.07}}, {"quantity": "saddle's energy from the gas", "definition": "The energy of the saddle less that of the reactants apart. It's negative where the saddle lies below the gas's level.", "eV": {"r²SCAN+rVV10": 1.92, "HSE06-D3(BJ)": 2.03, "rev-vdW-DF2": 1.89, "RPBE": 2.61}, "agreement": "The slab's 3 methods with dispersion agree on the sign, and span 0.14 eV, or 7% of r²SCAN+rVV10's value. RPBE, without dispersion, has the same sign as r²SCAN+rVV10."}, {"quantity": "reverse barrier", "definition": "The energy of the saddle less that of the path's end.", "eV": {"r²SCAN+rVV10": 0.59, "HSE06-D3(BJ)": 0.63, "rev-vdW-DF2": 0.69, "RPBE": 1.23}, "agreement": "The slab's 3 methods with dispersion span 0.10 eV, or 17% of r²SCAN+rVV10's value.", "zero_point_term_to_add_eV": {"r²SCAN+rVV10": -0.01}}, {"quantity": "adsorption energy", "definition": "The energy of the adsorbed complex less that of the reactants apart. It's negative where the gas binds, before it reacts. Only places near the reacting sites were searched.", "eV": {"r²SCAN+rVV10": -0.74, "HSE06-D3(BJ)": -0.71, "rev-vdW-DF2": -0.69, "RPBE": -0.22}, "agreement": "The slab's 3 methods with dispersion agree on the sign, and span 0.05 eV, or 7% of r²SCAN+rVV10's value. RPBE, without dispersion, has the same sign as r²SCAN+rVV10."}, {"quantity": "reaction energy", "definition": "The energy of the products apart less that of the reactants apart. It's negative where the step releases energy. The surface after was relaxed from this path's end, and may not be in its lowest form.", "eV": {"r²SCAN+rVV10": 0.02, "HSE06-D3(BJ)": 0.01, "rev-vdW-DF2": 0.04, "RPBE": 0.44}, "agreement": "The slab's 3 methods with dispersion agree on the sign, and span 0.03 eV."}, {"quantity": "reaction energy to the lowest product found", "definition": "The same equation's energy, to the lowest product of a separate search over sites and conformers, which a learned potential proposed and DFT relaxed. No path to that product was calculated. This case's series take this value. Its route or site, before it relaxed: in place of an OH bonded to two Al, with the molecule's hydrogen going straight to the OH. In it Al100 is bonded to O81, O92, O86, O128, O121 and O156; Al110 is bonded to O129, O124, O156, O93, O81 and O89; O156 is bonded to C155, Al110 and Al100.", "eV": {"r²SCAN+rVV10": -0.11, "HSE06-D3(BJ)": -0.1, "rev-vdW-DF2": -0.11, "RPBE": 0.25}, "agreement": "The slab's 3 methods with dispersion agree on the sign, and span 0.01 eV, or 9% of r²SCAN+rVV10's value. RPBE, without dispersion, has the opposite sign to r²SCAN+rVV10."}, {"quantity": "reaction energy before anything leaves", "definition": "The energy of the path's end less that of the reactants apart.", "eV": {"r²SCAN+rVV10": 1.32, "HSE06-D3(BJ)": 1.4, "rev-vdW-DF2": 1.19, "RPBE": 1.38}, "agreement": "The slab's 3 methods with dispersion agree on the sign, and span 0.21 eV, or 16% of r²SCAN+rVV10's value. RPBE, without dispersion, has the same sign as r²SCAN+rVV10."}, {"quantity": "desorption energy of what leaves", "definition": "The energy of the products apart less that of the path's end. It includes the surface's relaxation afterwards, and no barrier to it was searched for.", "eV": {"r²SCAN+rVV10": -1.31, "HSE06-D3(BJ)": -1.39, "rev-vdW-DF2": -1.16, "RPBE": -0.94}, "agreement": "The slab's 3 methods with dispersion agree on the sign, and span 0.23 eV, or 18% of r²SCAN+rVV10's value. RPBE, without dispersion, has the same sign as r²SCAN+rVV10.", "zero_point_term_to_add_eV": {"r²SCAN+rVV10": -0.09}}], "notes": ["No rate is given, since the barrier or the vibrations that were calculated don't support one.", "HSE06-D3(BJ)'s exact exchange is on VASP's coarser grid (PRECFOCK = Fast). "], "states": {"about": "All of these are r²SCAN+rVV10's, unless a key names another method. An atom's number is its place in the cell, and a bonded neighbour is any atom within about 1.3 times the sum of the covalent radii, which at a saddle can be a mere contact. Energies count from the surface before the step, with any arriving gas far away. An imaginary wavenumber is from DFT's curvature along a direction that the optimiser's model gave, so its size is roughly a lower limit. Stiff vibrations are the harmonic ones above 1300 cm⁻¹, of the atoms around the reacting bonds alone. A slab's gap and edges are those of the whole thin slab at its k-points, surface states and underside included, so they aren't the material's own. Where a molecule has no bound empty level, its LUMO is a state of its box. The dipole is the whole cell's, and is positive where its positive end is on top. Bader's charges are from VASP's smooth valence density, in basins that critic2 found, and in tests lay up to 0.23 e from those of our DFT code (about 6% of Si's, and 10% of H's). ", "in_order": [{"state": "the surface before the step", "is": "a minimum", "lengths_Å": {"Al100–O128": 1.92, "Al109–O128": 1.82}, "stiff_vibrations_per_cm": [3583], "bonded_neighbours_Å": {"Al100": "O92 1.89, O86 1.89, O81 1.89, O128 1.92, O121 1.93, O114 1.94", "Al109": "O128 1.82, O123 1.82, O113 1.83, O92 1.91, O88 1.94, O80 1.95", "O128": "H151 0.97, Al109 1.82, Al100 1.92"}, "bader_charges_e": {"Al100": 2.52, "Al109": 2.51, "O128": -1.53}, "gap_eV": {"r²SCAN+rVV10": 4.97, "HSE06-D3(BJ)": 5.65}, "band_edges_from_the_vacuum_eV": {"r²SCAN+rVV10": {"highest_filled": -5.57, "lowest_empty": -0.6}, "HSE06-D3(BJ)": {"highest_filled": -6.32, "lowest_empty": -0.67}}, "dipole_e_Å": 0.85}, {"state": "the arriving gas", "is": "a molecule of CH₄O", "lengths_Å": {"O156–H160": 0.96}, "stiff_vibrations_per_cm": [1357, 3803], "bonded_neighbours_Å": {"O156": "H160 0.96, C155 1.42", "H160": "O156 0.96"}, "bader_charges_e": {"O156": -1.17, "H160": 0.61}, "homo_lumo_gap_eV": {"r²SCAN+rVV10": 6.37, "HSE06-D3(BJ)": 7.05}}, {"state": "the adsorbed complex", "is": "a minimum off the path, the lowest that was found with the gas whole, which may lie at another site", "energy_eV": -0.74, "lengths_Å": {"O156–H160": 1.0, "H160–O128": 1.65, "O156–H141": 1.92}, "stiff_vibrations_per_cm": [1492, 3132, 3526], "bonded_neighbours_Å": {"O128": "H151 0.98, Al109 1.83, Al100 1.96", "H141": "O121 0.97", "O156": "H160 1.00, C155 1.42", "H160": "O156 1.00"}, "bader_charges_e": {"O128": -1.51, "H141": 0.66, "O156": -1.24, "H160": 0.66, "sum over the atoms from the gas": -0.03}, "gap_eV": {"r²SCAN+rVV10": 5.04, "HSE06-D3(BJ)": 5.72}, "dipole_e_Å": 0.74}, {"state": "the path's start", "is": "a minimum", "energy_eV": -0.63, "lengths_Å": {"H160–O128": 1.74, "Al109–O156": 3.3, "O156–H160": 0.99, "Al100–O128": 1.92, "Al109–O128": 1.83}}, {"state": "the saddle", "is": "a saddle", "energy_eV": 1.92, "lengths_Å": {"H160–O128": 0.98, "Al109–O156": 1.84, "O156–H160": 2.0, "Al100–O128": 2.1, "Al109–O128": 1.83}, "angles_deg": {"O156–H160–O128": 101, "Al100–O128–H160": 108, "Al109–O128–H160": 104, "H160–O156–Al109": 73, "O128–Al109–O156": 81}, "stiff_vibrations_per_cm": [1631, 2205, 3597], "bonded_neighbours_Å": {"Al100": "O86 1.83, O92 1.84, O81 1.84, O121 1.96, O114 1.96, O128 2.10", "Al109": "O113 1.74, O123 1.79, O128 1.83, O156 1.84, O92 2.29", "O128": "H160 0.98, H151 1.06, Al109 1.83, Al100 2.10", "O156": "C155 1.39, Al109 1.84", "H160": "O128 0.98"}, "bader_charges_e": {"Al100": 2.51, "Al109": 2.51, "O128": -1.47, "O156": -1.37, "H160": 0.7}, "gap_eV": {"r²SCAN+rVV10": 4.59, "HSE06-D3(BJ)": 5.32}, "dipole_e_Å": 0.78, "other_bonds_since_the_reactants": "O80–Al109 and O88–Al109 parted"}, {"state": "the path's end", "is": "a minimum", "energy_eV": 1.32, "lengths_Å": {"H160–O128": 0.99, "Al109–O156": 1.71, "O156–H160": 3.4, "Al100–O128": 2.84, "Al109–O128": 1.8}, "stiff_vibrations_per_cm": [1576, 2395, 3205], "bonded_neighbours_Å": {"Al100": "O92 1.74, O86 1.81, O81 1.85, O121 1.96, O114 2.00", "Al109": "O156 1.71, O113 1.74, O123 1.75, O128 1.80", "O128": "H160 0.99, H151 1.05, Al109 1.80", "O156": "C155 1.40, Al109 1.71", "H160": "O128 0.99"}, "bader_charges_e": {"Al100": 2.5, "Al109": 2.49, "O128": -1.48, "O156": -1.39, "H160": 0.71}, "gap_eV": {"r²SCAN+rVV10": 4.4, "HSE06-D3(BJ)": 5.2}, "dipole_e_Å": 0.68, "other_bonds_since_the_reactants": "O80–Al109, O88–Al109 and O92–Al109 parted"}, {"state": "the surface after the step", "is": "a minimum", "lengths_Å": {"Al109–O156": 1.82}, "bonded_neighbours_Å": {"Al100": "O86 1.89, O81 1.90, O92 1.90, O114 1.91, O156 1.92, O121 1.93", "Al109": "O113 1.81, O156 1.82, O123 1.82, O92 1.91, O88 1.92, O80 1.95", "O156": "C155 1.41, Al109 1.82, Al100 1.92"}, "bader_charges_e": {"Al100": 2.52, "Al109": 2.51, "O156": -1.4}, "gap_eV": {"r²SCAN+rVV10": 5.2, "HSE06-D3(BJ)": 5.95}, "band_edges_from_the_vacuum_eV": {"r²SCAN+rVV10": {"highest_filled": -5.92, "lowest_empty": -0.72}, "HSE06-D3(BJ)": {"highest_filled": -6.68, "lowest_empty": -0.73}}, "dipole_e_Å": 0.58, "other_bonds_since_the_reactants": "Al100–O156 formed"}, {"state": "the leaving gas", "is": "a molecule of H₂O", "lengths_Å": {"H160–O128": 0.96}, "stiff_vibrations_per_cm": [1630, 3779, 3883], "bonded_neighbours_Å": {"O128": "H151 0.96, H160 0.96", "H160": "O128 0.96"}, "bader_charges_e": {"O128": -1.22, "H160": 0.6}, "homo_lumo_gap_eV": {"r²SCAN+rVV10": 7.19, "HSE06-D3(BJ)": 7.95}}]}, "structures": {"about": "Positions in Å of the reacting groups and the atoms that hold them, with the vacuum along +z. The slab is periodic in its plane, so two bonded atoms may be printed a cell apart. The minima and saddles are r²SCAN+rVV10's.", "the path's start": "O80 3.86 1.67 10.45; O81 2.98 6.34 10.46; O86 0.20 5.64 10.47; O88 4.71 4.07 10.45; O92 2.20 3.61 10.46; Al100 1.79 5.21 11.40; Al109 3.57 3.12 11.69; O113 2.44 2.01 12.58; O114 1.62 6.68 12.64; O121 0.61 4.28 12.61; O123 5.10 2.65 12.55; O128 3.18 4.66 12.61; H151 3.92 5.29 12.64; C155 2.10 3.42 15.74; O156 3.28 3.34 14.97; H157 1.23 3.01 15.20; H158 2.24 2.83 16.65; H159 1.87 4.45 16.04; H160 3.17 3.93 14.19", "the saddle": "O80 3.87 1.59 10.42; O81 2.98 6.39 10.43; O86 0.20 5.65 10.46; O88 4.74 4.14 10.41; O92 2.22 3.60 10.61; Al100 1.79 5.26 11.27; Al109 3.32 3.16 12.57; O113 2.26 1.79 12.60; O114 1.66 6.68 12.61; O121 0.73 4.31 12.61; O123 5.04 2.68 12.56; O128 3.44 4.99 12.54; H151 4.47 5.26 12.46; C155 2.58 2.66 15.33; O156 3.14 3.49 14.37; H157 1.49 2.53 15.19; H158 3.03 1.65 15.36; H159 2.71 3.08 16.34; H160 3.17 5.26 13.44", "the path's end": "O80 3.91 1.60 10.40; O81 2.99 6.32 10.48; O86 0.17 5.66 10.45; O88 4.75 4.13 10.44; O92 2.14 3.62 10.41; Al100 1.74 5.14 11.16; Al109 3.67 2.96 13.52; O113 2.41 2.03 12.75; O114 1.83 6.48 12.65; O121 0.67 4.26 12.54; O123 5.21 2.62 12.75; O128 3.63 4.73 13.24; H151 4.56 5.09 12.93; C155 3.51 1.55 15.94; O156 3.67 2.74 15.22; H157 2.57 1.03 15.69; H158 4.33 0.84 15.74; H159 3.50 1.76 17.01; H160 2.97 5.47 13.31"}, "notes_on_the_results": {"doubts": ["The old group bridged, but at the path's end O156 has no bond to Al100. The new group takes that place only once the old one has gone, as the reaction energy includes.", "What leaves is still bonded at the path's end (Al109–O128), yet its leaving costs little or nothing. The surface's rearrangement afterwards probably hides that cost, so the desorption energy and the largest rise may be far too low."]}, "run_times": ["search for the step's paths with the learned potential PET-MAD and D3(BJ) (160 atoms): 9,154 s on 16 vCPUs (AMD EPYC).", "first guesses at the step's saddles with the learned potential PET-MAD and D3(BJ) (160 atoms): 584 s on 16 vCPUs (AMD EPYC).", "searches for saddles and their ends with a learned potential, and not DFT, 3 runs (160 atoms): 15 to 389 s each on one shared H100.", "turning groups about their bonds, with no energies: 3 s on 4 vCPUs (AMD EPYC).", "relaxations with a learned potential, and not DFT, 2 runs (157 to 160 atoms): 36 to 42 s each on one shared H100.", "checks of the proposed structures with the learned potential PET-MAD and D3(BJ), 2 runs (160 atoms): 34 to 628 s each on 8 vCPUs (AMD EPYC, Intel Xeon).", "r²SCAN+rVV10 relaxation in VASP, with the learned potential PET-MAD choosing the steps, 13 runs (154 to 160 atoms): 387 to 1,874 s each on 32 vCPUs (AMD EPYC, Intel Xeon).", "r²SCAN+rVV10 single point in VASP, after a rough start in RPBE, 16 runs (154 to 160 atoms): 252 to 578 s each on 32 vCPUs (AMD EPYC, Intel Xeon).", "r²SCAN+rVV10 relaxation of a molecule in VASP, with the learned potential PET-MAD choosing the steps, 2 runs (3 to 6 atoms): 85 to 160 s each on 8 vCPUs (AMD EPYC, Intel Xeon).", "r²SCAN+rVV10 single point of a molecule in VASP, after a rough start in RPBE, 2 runs (3 to 6 atoms): 80 to 90 s each on 8 vCPUs (AMD EPYC, Intel Xeon).", "r²SCAN+rVV10 search for saddles and their ends in VASP, with the learned potential PET-MAD choosing the steps (160 atoms): 33,486 s on 32 vCPUs (Intel Xeon).", "search for the lowest product with the learned potential PET-MAD and D3(BJ) (160 atoms): 557 s on 16 vCPUs (AMD EPYC).", "rev-vdW-DF2 single point in VASP, after a rough start in RPBE, 6 runs (154 to 160 atoms): 272 to 348 s each on 16 vCPUs (AMD EPYC, Intel Xeon).", "RPBE single point in VASP, after a rough start in RPBE, 6 runs (154 to 160 atoms): 199 to 330 s each on 16 vCPUs (AMD EPYC, Intel Xeon).", "HSE06-D3(BJ) single point in VASP, after a rough start in RPBE, 6 runs (154 to 160 atoms): 538 to 1,753 s each on 32 vCPUs (AMD EPYC, Intel Xeon).", "rev-vdW-DF2 single point of a molecule in VASP, after a rough start in RPBE, 2 runs (3 to 6 atoms): 32 to 44 s each on 8 vCPUs (Intel Xeon).", "RPBE single point of a molecule in VASP, after a rough start in RPBE, 2 runs (3 to 6 atoms): 14 to 26 s each on 8 vCPUs (AMD EPYC, Intel Xeon).", "HSE06-D3(BJ) single point of a molecule in VASP, after a rough start in RPBE, 2 runs (3 to 6 atoms): 23 to 29 s each on 8 vCPUs (Intel Xeon).", "r²SCAN+rVV10 force constants by finite differences in VASP, 5 runs (154 to 160 atoms): 7,153 to 13,283 s each on 32 vCPUs (AMD EPYC, Intel Xeon).", "r²SCAN+rVV10 force constants by finite differences in VASP, 2 runs (3 to 6 atoms): 364 to 438 s each on 8 vCPUs (Intel Xeon)."]}